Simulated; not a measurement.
{"material": "amorphous Ag₁₈Te₇₁Se₁₁", "family": "selector and phase-change alloys", "design": {"base": "Te", "second": "Se", "second_percent": 11, "third": "Ag", "third_percent": 18, "fourth": null, "fourth_percent": 0}, "nominal_atomic_percent": {"Ag": 18.0, "Se": 11.0, "Te": 71.0}, "method": "One cell of this glass, which learned potentials quenched from the melt and DFT then relaxed. One cell's values scatter about the glass's. The melts were cooled under a load, which was chosen to bring six trial glasses near their measured densities. So fast a quench leaves more disorder than a real glass has, and the composition may really crystallise or unmix. VASP then calculated the cells in r²SCAN+rVV10 at one k-point, without spin. A cell counts as relaxed if no force is over 0.15 eV/Å. A learned potential proposes how the ions follow a strain or a field, and directions in which it slides are pinned. That can leave one cell's modulus a fifth too high. The moduli are Voigt's averages, an upper bound. Neighbours are counted within 0.4 Å of the sum of their covalent radii but not across four-membered rings, and their means are over the atoms. The mean bond length averages each kind of bond's median. The formation energy is from the elements' crystals and molecules, whose runs had their own cutoff and k-meshes, with no correction. The electrons' responses are plain r²SCAN's. The spectrum is of independent electrons on a finer mesh, with the empty bands raised by HSE06's shift. Tauc's line is fitted where α is 100,000 to 400,000 per cm. The index is at 1550 nm, from that spectrum alone. The index leaves out the defects' absorption, below the Tauc gap or under 0.25 eV in r²SCAN. A nearly gapless cell's index can be a fifth from the others'.", "check_against_measurements": {"summary": "Against measurements on chalcogenide films and glasses, this method's mean error, and its root-mean-square error in a change, were: density 3% low and 4% (32 cases, and 1 with no value); Young's modulus 14% low and 20% (32 cases); index 7% high and 11% (18 cases); dielectric constant κ 4% high and 24% (8 cases, and 2 with no value); Tauc gap 22% low and 29% (27 cases). Over amorphous materials of all sorts, they were 1% high and 2% for 50 bond lengths, and 1% high and 13% for 53 coordination numbers. Between like materials the Tauc gap did no better than predicting no change. There were too few cases to judge dielectric constant κ. No formation energy or thermal conductivity was compared.", "properties": {"density": {"bar": "met", "least_change_taken_as_resolved": "10%"}, "Young's modulus": {"bar": "missed, with an error in a change of 20%, against a bar of 13% and 44% for predicting no change", "least_change_taken_as_resolved": "22%"}, "refractive index": {"bar": "missed, with an error in a change of 11%, against a bar of 3.5% and 22% for predicting no change", "least_change_taken_as_resolved": "13%"}, "mean bond length": {"bar": "missed, with an error in a change of 2.7% among films, against a bar of 2% and 22% for predicting no change", "least_change_taken_as_resolved": "4%"}, "mean coordination number": {"bar": "missed, with an error in a change of 13% (15% among films), against a bar of 10% and 69% for predicting no change", "least_change_taken_as_resolved": "17%"}}, "failed": {"Tauc gap, between like materials": "an error in a change of 29%, against a bar of 9% and 24% for predicting no change"}}, "atoms_in_the_cell": {"Ag": 18, "Se": 11, "Te": 71}, "density_g_per_cm3": 6.357, "youngs_modulus_gpa": 27.684, "mean_coordination": 3.5, "mean_bond_length_angstrom": 2.865, "formation_energy_ev_per_atom": 0.074, "bulk_modulus_gpa": 26.285, "shear_modulus_gpa": 10.451, "failures": [], "structure_from_the_learned_potential": {"cubic_cell_side_angstrom": 14.466, "positions_angstrom": {"Ag": [[9.779, 5.909, 12.514], [6.973, 12.993, 2.323], [2.059, 8.79, 10.586], [9.947, 8.069, 0.039], [3.081, 11.376, 5.38], [1.939, 11.949, 1.008], [11.734, 5.501, 10.419], [3.348, 4.94, 7.074], [6.206, 10.978, 11.174], [14.091, 2.471, 14.378], [6.779, 2.94, 7.028], [7.816, 11.528, 8.913], [11.414, 8.706, 4.735], [2.769, 2.879, 12.914], [5.024, 0.723, 1.7], [9.664, 13.167, 3.584], [7.804, 3.209, 13.906], [6.637, 9.274, 7.408]], "Se": [[6.443, 5.36, 14.335], [8.357, 2.627, 3.171], [1.219, 0.661, 10.451], [3.231, 0.616, 14.055], [8.101, 7.691, 2.849], [9.556, 6.635, 4.537], [8.678, 6.275, 10.017], [4.345, 3.39, 2.243], [1.56, 4.223, 11.082], [11.737, 14.092, 6.507], [3.192, 4.549, 0.495]], "Te": [[13.767, 8.308, 3.222], [8.483, 10.967, 6.31], [4.304, 14.252, 11.245], [11.294, 2.413, 0.302], [12.601, 4.993, 3.301], [0.777, 3.81, 7.991], [14.42, 10.241, 7.525], [14.285, 11.0, 13.8], [1.648, 0.894, 3.291], [13.71, 6.379, 13.992], [11.935, 7.767, 12.197], [6.201, 9.303, 1.235], [8.463, 0.741, 7.101], [11.601, 10.548, 6.883], [4.03, 7.415, 2.143], [2.415, 5.281, 4.357], [12.666, 1.64, 3.057], [6.237, 13.899, 9.131], [4.259, 8.936, 6.064], [3.235, 7.439, 8.273], [13.016, 13.237, 12.592], [2.092, 8.69, 0.35], [11.145, 4.003, 6.233], [0.979, 10.71, 3.446], [6.399, 5.552, 2.634], [5.989, 5.277, 5.651], [8.22, 11.306, 0.377], [12.303, 13.362, 2.4], [13.654, 3.668, 11.925], [0.742, 4.457, 1.507], [2.118, 11.458, 11.671], [11.224, 5.503, 0.9], [5.876, 7.216, 9.368], [10.253, 1.356, 4.76], [12.376, 6.774, 6.823], [6.336, 12.719, 13.306], [13.243, 1.447, 10.081], [8.272, 0.445, 10.902], [0.424, 12.804, 9.48], [5.674, 2.061, 12.238], [3.588, 13.04, 7.542], [10.07, 3.139, 12.308], [5.25, 4.509, 10.691], [7.225, 13.372, 5.286], [9.803, 10.385, 3.18], [13.77, 9.177, 10.044], [10.566, 8.368, 8.421], [4.104, 10.752, 13.875], [1.99, 6.87, 12.671], [1.016, 7.454, 5.329], [13.706, 12.445, 4.797], [14.128, 6.353, 9.017], [4.31, 2.76, 8.44], [4.0, 10.793, 9.562], [10.637, 11.255, 11.645], [5.733, 1.656, 4.58], [10.162, 13.167, 9.715], [10.794, 3.219, 8.852], [3.426, 1.098, 6.101], [8.522, 9.528, 10.785], [0.297, 3.586, 5.31], [3.47, 13.151, 3.1], [8.054, 6.815, 6.674], [7.471, 7.503, 13.272], [7.838, 0.986, 1.254], [13.993, 0.334, 7.319], [5.56, 10.858, 3.578], [0.927, 0.172, 0.666], [11.7, 9.986, 1.15], [8.017, 3.83, 9.546], [10.821, 14.057, 14.184]]}}, "structure_relaxed_by_dft": {"cubic_cell_side_angstrom": 14.582, "positions_angstrom": {"Ag": [[9.939, 6.107, 12.584], [5.957, 13.623, 2.258], [1.738, 8.711, 10.48], [9.774, 7.626, 0.596], [2.343, 10.857, 5.611], [2.175, 12.16, 0.974], [11.774, 5.582, 10.41], [3.699, 4.98, 7.021], [5.917, 11.408, 11.732], [14.053, 2.166, 14.291], [7.039, 3.03, 7.174], [7.288, 11.382, 8.962], [11.517, 9.286, 4.282], [2.574, 2.388, 12.643], [5.337, 1.341, 0.538], [9.569, 13.564, 3.446], [7.717, 2.653, 14.018], [6.777, 9.781, 6.291]], "Se": [[6.452, 4.994, 14.417], [8.096, 2.795, 3.465], [1.138, 0.536, 10.817], [3.036, 0.321, 14.118], [7.998, 7.502, 2.686], [9.989, 7.081, 4.794], [9.058, 6.308, 9.937], [4.238, 3.268, 2.074], [1.521, 4.225, 11.225], [12.112, 14.373, 6.522], [3.052, 4.195, 0.227]], "Te": [[13.994, 8.262, 3.377], [8.863, 11.46, 6.606], [4.556, 13.985, 11.255], [11.199, 2.424, 0.388], [12.849, 4.875, 3.409], [0.992, 4.05, 8.02], [0.226, 10.219, 7.667], [0.165, 11.153, 13.707], [2.094, 0.882, 3.634], [13.973, 6.301, 14.025], [12.032, 7.994, 12.587], [6.23, 8.986, 1.245], [8.706, 0.817, 7.297], [12.194, 10.786, 6.614], [4.113, 7.271, 2.189], [2.54, 5.36, 4.424], [12.735, 1.695, 3.023], [6.627, 14.144, 9.284], [4.254, 8.866, 6.001], [3.386, 7.58, 8.362], [13.39, 14.23, 12.938], [1.883, 8.989, 14.549], [11.028, 4.061, 6.341], [0.806, 10.779, 3.316], [6.28, 5.332, 2.514], [6.377, 5.352, 5.801], [8.741, 10.808, 0.344], [12.249, 13.443, 2.457], [13.703, 3.862, 12.026], [0.714, 4.107, 1.365], [1.949, 11.447, 11.304], [11.479, 5.385, 0.922], [5.985, 7.419, 9.473], [10.574, 1.393, 5.041], [11.995, 6.871, 6.901], [6.712, 12.662, 14.225], [13.335, 1.294, 10.318], [8.534, 0.34, 11.208], [0.55, 12.736, 9.283], [5.556, 1.948, 12.249], [4.081, 12.661, 6.892], [10.003, 3.277, 12.526], [5.382, 4.914, 10.709], [7.448, 13.712, 5.405], [9.089, 10.771, 3.204], [13.458, 9.118, 10.347], [10.622, 8.941, 8.228], [4.275, 10.822, 14.148], [2.018, 6.942, 12.609], [0.898, 7.296, 5.532], [13.872, 12.804, 4.848], [14.028, 6.623, 9.078], [4.526, 2.914, 8.703], [4.356, 11.155, 9.32], [10.456, 11.193, 11.743], [5.693, 1.867, 4.931], [10.456, 13.28, 9.992], [10.832, 3.066, 8.898], [3.466, 0.942, 6.65], [8.101, 9.774, 11.12], [0.463, 3.487, 5.333], [3.501, 13.083, 3.358], [8.192, 7.315, 6.648], [7.469, 7.135, 13.407], [7.937, 0.921, 1.699], [14.04, 1.422, 7.427], [6.08, 10.849, 3.568], [0.973, 0.2, 1.08], [11.571, 9.697, 1.443], [8.145, 3.95, 9.667], [10.939, 14.095, 14.267]]}}, "run_times": ["melt and quench on the learned potential PET-MAD-S 1.6 (with VASP's single points, to correct its pressure), 6 runs (100 atoms): 4,589 to 6,409 s each on 4 vCPUs (AMD EPYC).", "r²SCAN+rVV10 relaxation in VASP, 6 runs (100 atoms): 1,161 to 2,376 s each on 16 vCPUs (AMD EPYC, Intel Xeon).", "a step, with no result, 4 runs: 88 to 155 s each on 16 vCPUs (AMD EPYC, Intel Xeon).", "r²SCAN+rVV10 elastic constants in VASP, 6 runs (100 atoms): 1,270 to 2,158 s each on 16 vCPUs (AMD EPYC).", "HSE06 levels in VASP, 4 runs (100 atoms): 291 to 423 s each on 16 vCPUs (AMD EPYC, Intel Xeon).", "r²SCAN optical spectrum in VASP, 4 runs (100 atoms): 694 to 1,023 s each on 16 vCPUs (AMD EPYC)."]}